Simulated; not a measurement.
{"formula": "Hg2Ge2AsP3", "space_group": "C2", "property": "electric field gradients and quadrupole couplings", "method": {"name": "r²SCAN", "program": "dft", "known_error": "These runs use's own PAW data, which differ from the ground state's."}, "notes": ["The gradients are for atoms at rest. Vzz is the tensor's principal value of largest size. A coupling is the size of eQVzz/h, for the isotope's tabulated quadrupole moment Q (Stone, IAEA, INDC(NDS)-0833, 2021). A site's number counts its element's sites in the structure's order.", "Spin–orbit coupling is left out, which can move the gradients at and beside Hg. In our tests it moved some heavy elements' by next to nothing, and Bi's in Bi₂Se₃ by over half.", "We haven't compared a gradient at Hg with measurement, so the known error doesn't cover it.", "The remaining notes are on the crystal's structure and ground state.", "The ground state's two gaps alone don't show whether spin–orbit coupling has inverted the bands."], "caution": "Some of these results are doubtful; see the notes after them.", "values": {"sites": {"Hg": {"Vzz_1e21_V_per_m2": 11.8, "asymmetry": 0.18, "Vzz_axis": "at 79° to its shortest bond (to P)", "isotope": "201Hg", "quadrupole_coupling_size_MHz": 110, "highest_NQR_line_MHz": 55.4}, "Ge": {"Vzz_1e21_V_per_m2": 0.3, "asymmetry": 0.71, "isotope": "73Ge", "quadrupole_coupling_size_MHz": 1.44, "highest_NQR_line_MHz": 0.229}, "As": {"Vzz_1e21_V_per_m2": -14.7, "asymmetry": 0.7, "isotope": "75As", "quadrupole_coupling_size_MHz": 111, "highest_NQR_line_MHz": 59.8}, "P1": {"Vzz_1e21_V_per_m2": -5.1, "asymmetry": 0.88}, "P2": {"Vzz_1e21_V_per_m2": -5.6, "asymmetry": 0.75}}}, "structure": {"cell": {"a": 12.421, "b": 5.773, "c": 5.803, "beta": 117.37}, "sites": [["Hg", "4c", 0.1303, 0, 0.8684], ["Ge", "4c", 0.1263, 0.4854, 0.38], ["As", "2a", 0, 0.7164, 0], ["P", "2b", 0, 0.2701, 0.5], ["P", "4c", 0.2494, 0.2365, 0.282]], "relaxed_in": "r²SCAN", "starting_structure": "a calculated one from the Open Quantum Materials Database"}, "ground_state": {"method": "r²SCAN", "program": "dft", "energy_above_hull_meV_per_atom": 22, "magnetic_order": "none"}, "notes_on_the_results": {"notes": ["Where the asymmetry is near 1, Vzz's sign and axis say little.", "The remaining notes are on the crystal's structure and ground state.", "In r²SCAN, a gap as narrow as this crystal's is often half the real one, or less."]}, "run_times": {"this_property": ["r²SCAN single point with electric field gradients (8 atoms, 2,304 k-points): 69 s on 16 vCPUs (Intel Xeon).", "r²SCAN single point with electric field gradients on a coarser k-mesh as a check (8 atoms, 1,024 k-points): 86 s on 4 vCPUs (Intel Xeon).", "Together these used 24 vCPU-minutes."]}}